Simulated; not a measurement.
{"series": "Y on C's site in 4H-SiC, at each charge, as a scatterer of heat", "what_changes": "the charge", "about": "These values are gathered from the members' own records, and the series may have further members that aren't given here. A pair of members is compared in the methods that have both. The methods disagree on it if two put it in opposite orders, each by more than any stated margin, and it's otherwise too close to tell if one is within that margin. Signs are counted likewise. A percentage is null where the mean size is within the margin. Agreement between methods doesn't show that they're right.", "quantities": [{"quantity": "the thermal resistivity that 1e20 defects per cm³ add at 300 K, in m K/kW", "methods_and_checks": ["Each value is from VASP's force constants in that method, our T-matrix for one defect, and phono3py's Boltzmann equation, with our own sum over the three lowest branches. HSE06 and PBEsol take part of their force constants from r²SCAN, so the three aren't independent. Scattering by free carriers is left out, and for dopants that give them the measured added resistivity is typically four times r²SCAN's. For other impurities r²SCAN's is typically off by a factor of 1.6, either way. Both missed our pass mark of 1.5. Defects nearly always lower the conductivity, so the tally of signs says little here."], "members": [{"member": "a charge of +3", "note": "It's at 2a (0, 0, 0.1874). In r²SCAN the guest has moved 1.0 Å off the site of the C that it replaces, so it isn't a plain substitution, and is more like an interstitial beside a vacancy.", "r²SCAN": 6.33, "HSE06": 6.12, "PBEsol": 7.05}, {"member": "a charge of +2", "note": "It's at 2a (0, 0, 0.1874). In r²SCAN the guest has moved 1.0 Å off the site of the C that it replaces, so it isn't a plain substitution.", "r²SCAN": 7.11, "HSE06": 7.0, "PBEsol": 7.8}], "agreement": {"all methods": {"on_each_member's_sign": {"agree": 2, "disagree": 0}, "on_each_pair's_order": {"agree": 1, "disagree": 0}}, "HSE06 against r²SCAN": {"on_each_member's_sign": {"agree": 2, "disagree": 0}, "on_each_pair's_order": {"agree": 1, "disagree": 0}, "mean_difference": -0.16, "mean_absolute_difference_as_percent_of_the_mean_size": 2.4, "mean_absolute_difference_in_changes_between_members_as_percent_of_their_mean_size": 12.8}, "PBEsol against r²SCAN": {"on_each_member's_sign": {"agree": 2, "disagree": 0}, "on_each_pair's_order": {"agree": 1, "disagree": 0}, "mean_difference": 0.705, "mean_absolute_difference_as_percent_of_the_mean_size": 10.5, "mean_absolute_difference_in_changes_between_members_as_percent_of_their_mean_size": 3.8}}}, {"quantity": "the fall in the conductivity, as a mean over directions, at 300 K with 1e20 defects per cm³, in per cent", "methods_and_checks": ["Each value is from VASP's force constants in that method, our T-matrix for one defect, and phono3py's Boltzmann equation, with our own sum over the three lowest branches. HSE06 and PBEsol take part of their force constants from r²SCAN, so the three aren't independent. Scattering by free carriers is left out, and for dopants that give them the measured added resistivity is typically four times r²SCAN's. For other impurities r²SCAN's is typically off by a factor of 1.6, either way. Both missed our pass mark of 1.5. Defects nearly always lower the conductivity, so the tally of signs says little here."], "members": [{"member": "a charge of +3", "note": "It's at 2a (0, 0, 0.1874). In r²SCAN the guest has moved 1.0 Å off the site of the C that it replaces, so it isn't a plain substitution, and is more like an interstitial beside a vacancy.", "r²SCAN": 72.3, "HSE06": 73.5, "PBEsol": 74.5}, {"member": "a charge of +2", "note": "It's at 2a (0, 0, 0.1874). In r²SCAN the guest has moved 1.0 Å off the site of the C that it replaces, so it isn't a plain substitution.", "r²SCAN": 74.6, "HSE06": 76.1, "PBEsol": 76.4}], "agreement": {"margin": 1.0, "all methods": {"on_each_member's_sign": {"agree": 2, "disagree": 0}, "on_each_pair's_order": {"agree": 1, "disagree": 0}}, "HSE06 against r²SCAN": {"on_each_member's_sign": {"agree": 2, "disagree": 0}, "on_each_pair's_order": {"agree": 1, "disagree": 0}, "mean_difference": 1.35, "mean_absolute_difference_as_percent_of_the_mean_size": 1.8, "mean_absolute_difference_in_changes_between_members_as_percent_of_their_mean_size": 13.0}, "PBEsol against r²SCAN": {"on_each_member's_sign": {"agree": 2, "disagree": 0}, "on_each_pair's_order": {"agree": 1, "disagree": 0}, "mean_difference": 2.0, "mean_absolute_difference_as_percent_of_the_mean_size": 2.7, "mean_absolute_difference_in_changes_between_members_as_percent_of_their_mean_size": 17.4}}}, {"quantity": "the guest's mean stiffness against being moved alone, as a change in per cent from that of the atom that it replaces", "methods_and_checks": ["Each value is from VASP's force constants in that method, our T-matrix for one defect, and phono3py's Boltzmann equation, with our own sum over the three lowest branches. HSE06 and PBEsol take part of their force constants from r²SCAN, so the three aren't independent. Scattering by free carriers is left out, and for dopants that give them the measured added resistivity is typically four times r²SCAN's. For other impurities r²SCAN's is typically off by a factor of 1.6, either way. Both missed our pass mark of 1.5."], "members": [{"member": "a charge of +3", "note": "It's at 2a (0, 0, 0.1874). In r²SCAN the guest has moved 1.0 Å off the site of the C that it replaces, so it isn't a plain substitution, and is more like an interstitial beside a vacancy.", "r²SCAN": -12.0, "HSE06": -13.0, "PBEsol": -17.0}, {"member": "a charge of +2", "note": "It's at 2a (0, 0, 0.1874). In r²SCAN the guest has moved 1.0 Å off the site of the C that it replaces, so it isn't a plain substitution.", "r²SCAN": -10.0, "HSE06": -12.0, "PBEsol": -13.0}], "agreement": {"margin": 2.0, "all methods": {"on_each_member's_sign": {"agree": 2, "disagree": 0}, "on_each_pair's_order": {"agree": 0, "disagree": 0, "too_close_to_tell": 1}}, "HSE06 against r²SCAN": {"on_each_member's_sign": {"agree": 2, "disagree": 0}, "on_each_pair's_order": {"agree": 0, "disagree": 0, "too_close_to_tell": 1}, "mean_difference": -1.5, "mean_absolute_difference_as_percent_of_the_mean_size": 13.6, "mean_absolute_difference_in_changes_between_members_as_percent_of_their_mean_size": null}, "PBEsol against r²SCAN": {"on_each_member's_sign": {"agree": 2, "disagree": 0}, "on_each_pair's_order": {"agree": 0, "disagree": 0, "too_close_to_tell": 1}, "mean_difference": -4.0, "mean_absolute_difference_as_percent_of_the_mean_size": 36.4, "mean_absolute_difference_in_changes_between_members_as_percent_of_their_mean_size": null}}}]}